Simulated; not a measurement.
{"film": "amorphous In₂O₃", "defect": "one added H", "method": "Plane-wave PAW DFT in VASP 6.6.1, with the potentials In_d, Ga_d_GW, Zn, O and H, at 450 eV, in a periodic amorphous cell of about 72 metal atoms, made self-consistent at the one k-point (¼, ¼, ¼). Each run begins with a rough one in PBEsol, which in a charged cell gives a BRMIX warning, as it starts from neutral atoms. Every run is a single point at a structure that r²SCAN relaxed in our DFT code, in a cell that a learned potential had quenched. A defect's structure is a minimum from a search about one site. It needn't be the lowest there, nor its charge the stable one. The cell has one defect for about 100 O, and a uniform background cancels any charge. Its O are matched to the perfect film's by the least movement, which also names any vacant site, and a distance from the defect is from the nearest of that site and its H. r²SCAN and LAK are meta-GGAs, and HSE06 is a screened hybrid. A quadrupole coupling, as NMR sees it, is C_Q = eQV_zz/h, where V_zz is the largest principal value in size of the electric field gradient at the nucleus, with the atoms at rest and no spin. η is that tensor's asymmetry, from 0 to 1, and near 1 the sign of C_Q means little. Q is 2.85783 for ²H, −25.58 for ¹⁷O, 772 for ¹¹⁵In, 107 for ⁷¹Ga and 122 for ⁶⁷Zn, in mb (Pyykkö, Mol. Phys. 116, 1328, 2018), the last good to 8%. The cores are frozen, so their polarisation is left out. The atoms described are any H, any hydroxyl's O, the nearest metal to any H on metal and, where electrons are trapped, the nearby metal or pair of metals whose spheres gain most s electrons in r²SCAN. Beside an H, those must also match the metals that hold the electrons in our DFT code. If that leaves no O or no metal, the most changed one is added, which is that within 4 Å whose 1s level the defect moves most, up or down. In, Ga and Zn count as bonded to O within 2.65, 2.35 and 2.5 Å, and to H within 2.45, 2.2 and 2.25, and H to O within 1.3.", "film's_making": "The film is modelled by 7 cubic, periodic and stoichiometric cells of 180 atoms, with no surface and no hydrogen of their own. A learned potential cooled each from a melt, at 30 K/ps from 1,900 to 700 K, at no pressure. Most compositions were cooled more slowly, but those like this one then tend to crystallise. 5 more of this film's cells were dropped for beginning to crystallise. r²SCAN relaxed the cells to zero pressure, though a cube keeps a shear stress of about 1 GPa, and aged them: it put a vacancy (neutral, and +2) or a proton at each O, or a hydride beside each metal atom, relaxed, undid that and relaxed again, and kept any form that was over 0.04 eV lower with no O–O or metal–metal bond. A wider search can still find lower ones. A sputtered or ALD film isn't made so, and its structure may differ.", "known_errors": "Against PySCF's r²SCAN with all electrons in 11 small molecules, the gradients at In, Ga and Zn were on average 10 to 12% too small with the usual potentials, and 2 to 4% with semicore ones, which free the next s and p shells. With either they were about 4% too small at O, and 3% too large at H. In four cells of amorphous InGaZnO₄, semicore potentials raised In's by 10%, Ga's by 9% and Zn's by 4%. No value here is corrected for that. In five defects' cells with the usual potentials, a cutoff of 600 eV or four k-points moved an element's in r²SCAN by under 1% on average. No larger cell was tried, and no second code has repeated a film.", "lab_check": "Against seven measured couplings of Zn, Ga and O in crystalline oxides and hydroxides, r²SCAN's median miss was 20%, which misses our bar of 15%, LAK's 20% and HSE06's 18%. r²SCAN's were 20 to 26% too small at three Ga, 43% at the one Zn, and up to 17% too large at three O. With semicore potentials, which we tried afterwards, its median miss was 18%. We found none at In or H, or in a film.", "series": "Quadrupole couplings: added H atoms in amorphous In₂O₃", "cell": {"name": "cell 2, site 161", "atoms_with_no_defect": "In72 O108", "side_Å": 13.55, "film's_density_g/cm³": 6.77}, "charge": "+1", "hydrogen_is": "a hydroxyl", "atoms_within_4_Å_of_the_defect_or_described_below,_by_their_numbers_in_this_cell,_xyz_in_Å": "H 180: 0.00 0.00 0.00; O 121: 0.56 0.02 0.80; O 129: -1.27 0.51 -1.75; In 47: -1.17 -0.44 2.29; In 10: 1.67 -1.94 1.09; O 89: -2.62 -0.55 0.83; O 138: 1.76 0.32 -2.25; In 5: 2.71 0.99 -0.40; O 161: 0.78 -2.83 -0.67; O 135: -0.45 -2.49 1.91; In 6: -2.98 1.02 -0.48; In 43: 1.62 -1.78 -2.25; In 27: 0.17 1.62 -2.89; O 93: -1.97 2.69 0.33; O 105: 1.50 2.99 -0.42; O 172: 3.20 -1.14 -0.24; In 64: -1.99 -1.11 -2.79; O 165: 3.09 1.56 1.52; In 62: -1.10 -3.63 0.05; O 106: -2.28 -2.66 -1.47; O 140: -1.48 1.56 3.25; In 60: -0.46 3.84 -0.61; In 54: 1.75 3.12 1.74", "nuclei": [{"nucleus": "²H of atom 180", "is": "a hydroxyl's H", "neighbours_(and_how_many_O_each_metal_has)": "nearest O at 0.978 and 2.22 Å; its O has In at 2.27 Å (6 O), In at 2.33 Å (6 O)", "C_Q_MHz": {"r²SCAN": 0.266, "LAK": 0.266, "HSE06": 0.267}, "η": {"r²SCAN": 0.04, "LAK": 0.04, "HSE06": 0.04}}, {"nucleus": "¹⁷O of atom 121", "is": "a hydroxyl's O", "neighbours_(and_how_many_O_each_metal_has)": "In at 2.27 Å (6 O), In at 2.33 Å (6 O); H at 0.978 Å", "from_the_defect_Å": 0.98, "in_the_perfect_film": "In at 2.10 Å (5 O), In at 2.15 Å (6 O), In at 2.26 Å (6 O)", "moved_from_there_Å": 0.35, "in_the_perfect_film_in_r²SCAN": {"C_Q_MHz": 5.6, "η": 0.55}, "C_Q_MHz": {"r²SCAN": -5.8, "LAK": -6.12, "HSE06": -5.79}, "η": {"r²SCAN": 0.48, "LAK": 0.42, "HSE06": 0.5}}, {"nucleus": "¹¹⁵In of atom 5", "is": "the most changed metal within 4 Å", "neighbours": "O at 2.04, 2.08, 2.19, 2.19 and 2.33 Å; nearest metal In at 3.17 Å", "from_the_defect_Å": 2.91, "in_the_perfect_film": "O at 2.06, 2.13, 2.21, 2.22, 2.26 and 2.37 Å; nearest metal In at 3.12 Å", "moved_from_there_Å": 0.15, "in_the_perfect_film_in_r²SCAN": {"C_Q_MHz": 202, "η": 0.66}, "C_Q_MHz": {"r²SCAN": -233, "LAK": -231, "HSE06": -245}, "η": {"r²SCAN": 0.98, "LAK": 0.97, "HSE06": 0.98}}], "other_atoms_within_4_Å": {"columns": "the atom (and its neighbours), its distance from the defect in Å, C_Q in MHz in the perfect film in r²SCAN, the same here in r²SCAN, LAK and HSE06, and η here in r²SCAN", "rows": ["O 129 (In3) 2.22 5.14 4.04 3.61 4.36 0.32", "In 47 (6 O, was 5 O) 2.61 128 224 225 235 0.92", "In 10 (6 O) 2.78 161 -222 -221 -233 0.20", "O 89 (In3) 2.80 5.67 5.49 5.05 5.81 0.42", "O 138 (In4) 2.87 -2.62 -2.17 -2.05 -2.28 0.50", "O 161 (In4) 3.01 -2.57 -2.50 -2.30 -2.66 0.39", "O 135 (In4) 3.17 2.47 2.48 2.29 2.67 0.33", "In 6 (5 O) 3.18 -138 -172 -168 -182 0.92", "In 43 (5 O, was 4 O) 3.29 192 171 170 180 0.94", "In 27 (5 O) 3.31 265 252 249 264 0.47", "O 93 (In4) 3.35 1.83 1.89 1.67 2.02 0.87", "O 105 (In4) 3.37 1.09 -1.07 0.92 -1.23 0.86", "O 172 (In4, was In3) 3.41 -3.01 2.89 2.69 3.13 0.95", "In 64 (5 O) 3.60 300 277 276 293 0.59", "O 165 (In3) 3.78 5.42 5.14 4.60 5.49 0.36", "In 62 (6 O) 3.80 -143 -137 -136 -145 0.89", "O 106 (In4) 3.80 -3.44 -3.35 -3.14 -3.52 0.44", "O 140 (In4) 3.89 -1.98 -2.07 -1.92 -2.21 0.18", "In 60 (6 O) 3.91 -98 -74 -73 -78 0.77", "In 54 (5 O) 3.98 268 264 260 277 0.42"]}, "run_times": ["r²SCAN ground state, with core levels and field gradients, in VASP, 2 runs (180 to 181 atoms): 543 to 587 s each on 16 vCPUs (AMD EPYC).", "LAK ground state, with core levels and field gradients, in VASP (181 atoms): 834 s on 16 vCPUs (AMD EPYC).", "HSE06 ground state, with core levels and field gradients, in VASP (181 atoms): 3,413 s on 16 vCPUs (Intel Xeon)."]}